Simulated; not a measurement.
{"film": "amorphous InGaZnO₄ (cooled at 3 K/ps)", "defect": "one added H", "method": "Plane-wave PAW DFT in VASP 6.6.1, with the potentials In_d, Ga_d_GW, Zn, O and H, at 450 eV, in a periodic amorphous cell of about 72 metal atoms, made self-consistent at the one k-point (¼, ¼, ¼). Each run begins with a rough one in PBEsol, which in a charged cell gives a BRMIX warning, as it starts from neutral atoms. Every run is a single point at a structure that r²SCAN relaxed in our DFT code, in a cell that a learned potential had quenched. A defect's structure is a minimum from a search about one site. It needn't be the lowest there, nor its charge the stable one. The cell has one defect for about 100 O, and a uniform background cancels any charge. Its O are matched to the perfect film's by the least movement, which also names any vacant site, and a distance from the defect is from the nearest of that site and its H. The O K edge is the absorption of X-rays by one O's 1s electron, in the dipole approximation, as the mean of three polarisations. The cell is made self-consistent, without spin, with a whole 1s electron or half of one taken from that O and from the cell, in the meta-GGA r²SCAN or LAK. With that density held, the empty levels are found at four special k-points. A line's energy is its level, plus the cost in total energy of the whole hole in the same functional, plus one constant for each method, which puts crystalline ZnO's highest peak at 537.6 eV, the median of seven published spectra, which span 1.1 eV. Lines are Gaussians, 1 eV wide at half height, and there are no vibrations or excitations of a second electron. Everything is for 528 to 548 eV. The edge is where the cross-section first reaches 0.25 Mb, the mean energy is weighted by it, and a peak is a maximum that stands out by 3% of the highest. An initial-state shift is the depth of r²SCAN's 1s level with no hole, less the mean in the perfect cell. For that, the levels of the half of the atoms that lie furthest from the defect are aligned with the perfect cell's. The O is the hydroxyl's, or at a vacancy the one within 4 Å whose level the vacancy changes most, up or down. It's compared with the O at the same site of the perfect film. A film's spectrum would be the mean over all its O. The initial-state shifts aren't corrected for the charged defect's periodic images or background. In, Ga and Zn count as bonded to O within 2.65, 2.35 and 2.5 Å, and to H within 2.45, 2.2 and 2.25, and H to O within 1.3.", "film's_making": "The film is modelled by 8 cubic, periodic and stoichiometric cells of 168 atoms, with no surface and no hydrogen of their own. A learned potential cooled each from a melt, at 3 K/ps from 1,900 to 700 K, at no pressure. r²SCAN relaxed the cells to zero pressure, though a cube keeps a shear stress of about 1 GPa, and aged them: it put a vacancy (neutral, and +2) or a proton at each O, or a hydride beside each metal atom, relaxed, undid that and relaxed again, and kept any form that was over 0.04 eV lower with no O–O or metal–metal bond. A wider search can still find lower ones. A sputtered or ALD film isn't made so, and its structure may differ.", "known_errors": "At three sites in r²SCAN with a whole hole, a 3×3×3 mesh in place of the four k-points changed the cross-section by 1% on average, and moved the edge and peaks by at most 0.1 eV, though a faint peak can come or go. No larger cell was tried, and no second code has repeated a spectrum.", "lab_check": "Six measured peaks of crystalline β-Ga₂O₃, In₂O₃ and Mg(OH)₂ were compared with our nearest ones. On the scale that we had fixed beforehand, from the highest peaks of ZnO and MgO, r²SCAN's with a whole hole were 1.0 eV off on average, or 30% of the peaks' spacing, which misses our bar of 15%. That matched different peaks of MgO, so after seeing the spectra we set the scale here on ZnO alone. On it the miss is 0.5 eV (15%) with a whole hole in either functional, which is no fresh test. Half a hole does as well on the oxides, but gives no separate first peak in the hydroxide. The heights weren't checked, and we found no measured spectrum of a film like these or of a defect.", "series": "O K edges: added H atoms in amorphous InGaZnO₄ (cooled at 3 K/ps)", "cell": {"name": "cell 1, site 100", "atoms_with_no_defect": "In24 Ga24 Zn24 O96", "side_Å": 12.86, "film's_density_g/cm³": 5.88}, "charge": "+1", "hydrogen_is": "a hydroxyl", "atoms_within_4_Å_of_the_defect_or_described_below,_by_their_numbers_in_this_cell,_xyz_in_Å": "H 168: 0.00 0.00 0.00; O 99: -0.20 -0.76 0.61; O 81: -0.74 1.54 -0.43; In 8: -2.02 0.48 0.95; Zn 58: 1.26 -0.74 1.93; Zn 68: -0.58 -2.21 -0.78; O 125: 1.93 1.01 1.36; O 100: 1.24 0.23 -2.41; Ga 24: 0.10 1.77 -2.08; O 85: -2.06 -1.25 -1.46; In 16: 0.45 2.54 1.13; Ga 46: 2.24 -1.20 -1.68; O 127: 1.59 2.67 -0.87; O 139: 1.18 -2.63 -1.47; Ga 47: 2.86 1.53 -0.23; O 83: -1.10 1.91 2.40; O 130: 3.40 -0.12 -0.78; O 84: 1.76 -2.65 1.89; O 109: -2.27 -0.41 2.94; O 132: -1.24 1.13 -3.38; O 96: -0.79 -3.76 0.33; O 158: -3.29 -1.82 1.08; O 78: 0.69 -0.74 3.82; Zn 56: -2.26 -0.56 -3.23", "about_this_form": ["A wider search in r²SCAN has since found a lower form at this site and charge.", "The film doesn't go back once this defect is undone, so its changes include a lasting rearrangement."], "O": "atom 99", "is": "a hydroxyl's O", "neighbours_(and_how_many_O_each_metal_has)": "Zn at 1.97 Å (4 O), Zn at 2.05 Å (4 O), In at 2.23 Å (6 O); H at 0.988 Å", "from_the_defect_Å": 0.99, "in_the_perfect_film": "Zn at 1.87 Å (4 O), Zn at 1.93 Å (4 O), In at 2.07 Å (5 O)", "moved_from_there_Å": 0.56, "initial-state_shift_in_r²SCAN_eV": 0.63, "of_which_the_change_from_the_perfect_film_eV": 1.55, "absorption_in_the_perfect_film": {"cross-section_in_Mb_at_every_0.5_eV_from_528_eV": {"r²SCAN, whole hole": "0.00 0.00 0.00 0.00 0.02 0.05 0.11 0.23 0.46 0.70 0.76 0.68 0.56 0.55 0.60 0.62 0.71 0.86 0.92 0.83 0.73 0.75 0.83 0.76 0.65 0.58 0.51 0.43 0.37 0.35 0.35 0.33 0.32 0.33 0.34 0.35 0.37 0.37 0.37 0.37 0.36", "r²SCAN, half a hole": "0.00 0.00 0.01 0.02 0.04 0.08 0.15 0.28 0.48 0.67 0.77 0.69 0.58 0.59 0.58 0.62 0.76 0.91 0.95 0.89 0.87 0.99 1.02 0.92 0.85 0.78 0.69 0.58 0.51 0.47 0.43 0.40 0.41 0.40 0.40 0.42 0.41 0.41 0.43 0.43 0.41", "LAK, whole hole": "0.00 0.00 0.00 0.01 0.02 0.05 0.12 0.26 0.49 0.69 0.72 0.64 0.53 0.55 0.60 0.62 0.72 0.86 0.89 0.80 0.70 0.72 0.79 0.73 0.62 0.55 0.47 0.41 0.36 0.34 0.34 0.32 0.31 0.32 0.33 0.34 0.36 0.37 0.38 0.37 0.35"}, "peaks_in_eV_(and_Mb)": {"r²SCAN, whole hole": "532.9 (0.76), 536.9 (0.92), 539.0 (0.83)", "r²SCAN, half a hole": "533.0 (0.77), 536.9 (0.95), 538.8 (1.04)", "LAK, whole hole": "532.8 (0.73), 536.8 (0.90), 539.0 (0.80)"}, "edge_eV": {"r²SCAN, whole hole": 531.56, "r²SCAN, half a hole": 531.4, "LAK, whole hole": 531.48}, "mean_energy_eV": {"r²SCAN, whole hole": 538.6, "r²SCAN, half a hole": 538.83, "LAK, whole hole": 538.56}}, "absorption_with_the_defect": {"cross-section_in_Mb_at_every_0.5_eV_from_528_eV": {"r²SCAN, whole hole": "0.00 0.00 0.00 0.00 0.00 0.00 0.00 0.00 0.01 0.03 0.08 0.18 0.39 0.64 0.76 0.81 0.88 1.04 1.11 1.16 1.08 1.02 1.14 1.11 0.98 0.94 0.83 0.67 0.53 0.47 0.46 0.45 0.43 0.40 0.37 0.33 0.31 0.30 0.30 0.31 0.32", "r²SCAN, half a hole": "0.00 0.00 0.00 0.00 0.00 0.00 0.00 0.01 0.02 0.05 0.09 0.18 0.35 0.53 0.58 0.55 0.59 0.77 0.90 1.03 1.00 1.01 1.12 1.15 1.15 1.25 1.28 1.13 0.92 0.81 0.72 0.65 0.58 0.55 0.48 0.42 0.40 0.38 0.38 0.38 0.39", "LAK, whole hole": "0.00 0.00 0.00 0.00 0.00 0.00 0.00 0.00 0.01 0.03 0.07 0.17 0.36 0.62 0.78 0.85 0.90 1.00 1.10 1.17 1.08 0.97 1.07 1.07 0.95 0.88 0.80 0.65 0.52 0.46 0.46 0.44 0.42 0.40 0.38 0.34 0.31 0.30 0.29 0.30 0.31"}, "peaks_in_eV_(and_Mb)": {"r²SCAN, whole hole": "537.5 (1.16), 539.2 (1.15)", "r²SCAN, half a hole": "535.0 (0.58), 537.6 (1.04), 540.8 (1.29)", "LAK, whole hole": "537.5 (1.17), 539.2 (1.10)"}, "edge_eV": {"r²SCAN, whole hole": 533.7, "r²SCAN, half a hole": 533.73, "LAK, whole hole": 533.75}, "mean_energy_eV": {"r²SCAN, whole hole": 539.51, "r²SCAN, half a hole": 540.24, "LAK, whole hole": 539.51}}, "change_from_the_perfect_film_eV": {"edge": {"r²SCAN, whole hole": 2.13, "r²SCAN, half a hole": 2.33, "LAK, whole hole": 2.27}, "mean energy": {"r²SCAN, whole hole": 0.9, "r²SCAN, half a hole": 1.4, "LAK, whole hole": 0.95}}, "run_times": ["r²SCAN ground state, with core levels and field gradients, in VASP, 2 runs (168 to 169 atoms): 471 to 583 s each on 16 vCPUs (Intel Xeon).", "r²SCAN single point with a core hole, and its absorption at that density, in VASP, 2 runs (168 to 169 atoms): 1,756 to 2,420 s each on 16 vCPUs (AMD EPYC).", "r²SCAN single point with half a core hole, and its absorption at that density, in VASP, 2 runs (168 to 169 atoms): 2,577 to 2,921 s each on 16 vCPUs (AMD EPYC, Intel Xeon).", "LAK single point with a core hole, and its absorption at that density, in VASP, 2 runs (168 to 169 atoms): 2,374 to 2,686 s each on 16 vCPUs (AMD EPYC).", "LAK ground state, with core levels and field gradients, in VASP, 2 runs (168 to 169 atoms): 669 to 779 s each on 16 vCPUs (Intel Xeon)."]}